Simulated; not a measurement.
{"formula": "AlN", "crystal": "AlN", "space_group": "P6_3mc", "property": "how much a point defect lowers the lattice thermal conductivity", "of": {"defect": "C on Al's site", "site": "2b (0.3333, 0.6667, 0.0017)", "charge": 1, "unpaired_electrons": 0, "guest's_distance_from_that_site_in_r²SCAN_Å": 0.02, "masses_amu": {"C": 12.0, "Al": 27.0}, "1e20_per_cm3_as_percent_of_the_atoms": 0.1}, "series": ["Defects on Al's site in AlN, at a charge of +1, as scatterers of heat", "C on Al's site in AlN, at each charge, as a scatterer of heat", "C on Al's site in different crystals, at a charge of +1, as a scatterer of heat"], "method": {"programs": "VASP 6.6.1 for the forces, phono3py 4.13 for three-phonon scattering and the Boltzmann equation, FourPhonon 1.3 for four-phonon scattering, and our own scripts for the sum over the three lowest branches, isotope scattering (by Tamura's formula), relaxations, force constants and T-matrix", "steps": ["The defect's spin and starting structure were taken from a separate search of ours in VASP, among several structures. By that search's energies in r²SCAN, set against HSE06's band edges, this is its stable charge for Fermi levels from 0 to 3.87 eV above the valence-band top, in a gap of 5.6 eV.", "It was relaxed in r²SCAN in supercells of 72 and 192 sites, and from r²SCAN's structure in HSE06 and in PBEsol in 72, each at that method's own lattice constants, in a uniform background charge. Since one k-point can distort a defect in the small supercell, r²SCAN relaxed it there with 3 symmetric ones, and the force that one alone then leaves was taken out of the other two methods' relaxations. Its distances and stretching constants are given for the large supercell in r²SCAN, and for the small one in the other two.", "In each of those, force constants were calculated for the guest and its first neighbours, and for any far-moved or spin-bearing atoms and their neighbours, by moves of ±0.02 Å, with symmetry used for equivalent atoms. In r²SCAN's small supercell that was done for the nearest 18 atoms, out to about the second neighbours, and every method takes the outer ones' part from there. HSE06 and PBEsol take the change from the small supercell to the large one from r²SCAN. Further out, to about 9 Å, the change in the force constants comes from the defect's strain and the pure crystal's third-order constants.", "Each phonon's rate of scattering is the T-matrix's, which holds to all orders for one defect in an endless crystal (after Mingo and others, 2010). It's averaged over the defect's orientations, multiplied by the concentration, and added to the phonon's other rates. A rate that is given for a frequency is a weighted mean over the phonons within about 12% of it, each scaled to it as the fourth power (or within about 20% and as the square, for the pure crystal's). So near a sharp resonance it can be far from the rate at that very frequency. Mass and bonds interfere, so their separate parts don't add up to the whole. A resonance here is a frequency at which one scattering channel's phase shift rises through an odd multiple of π/2, where that channel scatters as strongly as it can. It may be sharp or very broad, and is counted only if the shift goes on by at least 0.1π before it falls back. The shifts are found with the crystal's spectrum smoothed over about 0.2% of its highest frequency, so a resonance that needs a sharper feature of that spectrum, such as a flat band's edge, isn't counted. In 200 tests on coarser grids of frequencies and wavevectors, 96% gave the same result within 3%. In the others the lowest resonance moved by up to 60%, or was found on only one grid.", "The pure crystal was relaxed in each method, at 0 K and with no thermal expansion. HSE06's was relaxed in r²SCAN with the hybrid's change in the forces and stress added, as found in a supercell of 72 atoms.", "Its harmonic force constants come from moving each atom by ±0.02 Å, in r²SCAN in a supercell of 192 atoms. HSE06's and PBEsol's are those, plus the method's own difference from r²SCAN in 72 atoms. Each supercell has one k-point, away from Γ, and a cutoff of 420 eV. The dipoles' long-range part has VASP's Born charges in PBEsol, and the electronic permittivity in r²SCAN from our DFT code. It's multiplied by 1.01 in HSE06 and 0.92 in PBEsol, as fitted to their distant force constants.", "Its third- and fourth-order constants were fitted to the forces in small, randomly shaken supercells, in r²SCAN and in PBEsol. HSE06 has no fit of its own. It takes r²SCAN's, with the third order multiplied by 0.99, the ratio of the two methods' cubic forces in one shaken supercell.", "The conductivity is the lattice's alone, with three-phonon, four-phonon and natural isotope scattering, and is a mean over directions unless one is named. Relaxation times were summed over a mesh of 10,625 wavevectors, except in the three lowest branches, which our own script summed over 6,000 distinct ones that crowd towards Γ. There the three- and four-phonon rates are interpolated, with the three-phonon ones near Γ calculated on meshes two and four times as fine. For longer waves than were calculated, both are taken to fall as the square of the frequency. What the full solution of the Boltzmann equation adds to the relaxation times' result was taken from a mesh of 2,025 wavevectors, and the tunnelling between branches was added."], "known_error": "This method missed our pass mark against measurements at 300 K. For 11 impurities that give few free carriers, r²SCAN's added thermal resistivity is typically off by a factor of 1.6, either way, where the mark was 1.5. The worst three are off by 2.5 to 3, and the conductivity itself typically by 22%. Of 21 pairs of their samples that differ clearly, 15 are in the right order. A twelfth impurity gave no result. It's much worse for dopants that give free carriers. For five in Si, 3C-SiC and GaN, the measured added resistivity is typically four times r²SCAN's, and can be far more, probably because the carriers' own scattering is left out. So these values aren't those of a crystal with that many free carriers. The change in the force constants is cut off beyond the nearest atoms, in every method alike. Against r²SCAN's own forces for a frozen sound wave, on ten dopants, that put the bonds' part of the scattering off by about 10% in the middle of the acoustic band, and by a typical factor of 1.5 (2.7 at worst) at the lowest frequencies tested, either way. Against published calculations of 12 defects, r²SCAN's added resistivity is within 40% for nine. For three shallow dopants it's about two to four times smaller than theirs, which we haven't explained."}, "results": {"r²SCAN": {"mean_conductivity_at_300_K_without_free_carriers_W_per_m_K": {"pure": 339, "1e17 per cm³": 339, "1e18 per cm³": 337, "1e19 per cm³": 322, "1e20 per cm³": 240, "1e21 per cm³": 117}, "defects_per_cm3_that_lower_it_by": {"a tenth": 2.1e+19, "half": 3.5e+20}, "with_1e20_defects_per_cm3": {"fall_at_300_K_percent": 29, "added_thermal_resistivity_at_300_K_m_K_per_kW": 1.2, "conductivity_at_300_K_with_part_of_the_scattering_W_per_m_K": {"the change of mass alone": 294, "the change of the bonds alone": 244}, "other_conductivities_W_per_m_K": {"across c, at 300 K": {"pure": 347, "with_defects": 246}, "along c, at 300 K": {"pure": 324, "with_defects": 227}, "at 200 K": {"pure": 724, "with_defects": 423}, "at 400 K": {"pure": 219, "with_defects": 169}, "at 600 K": {"pure": 129, "with_defects": 108}, "with boundaries that limit free paths to 20 nm, at 300 K": {"pure": 36.8, "with_defects": 30.6}, "with boundaries that limit free paths to 100 nm, at 300 K": {"pure": 103, "with_defects": 72.7}, "with boundaries that limit free paths to 1000 nm, at 300 K": {"pure": 227, "with_defects": 149}}, "below_which_half_of_the_heat_is_carried_by_relaxation_times_at_300_K": {"frequency_THz": {"pure": 5.4}, "free_path_nm": {"pure": 280}}, "mean_scattering_rates_of_phonons_at_300_K_per_ns": {"2 THz": {"by_the_defects": 0.076, "by_their_mass_alone": 0.033, "by_their_bonds_alone": 0.046, "in_the_pure_crystal": 3.2}, "3 THz": {"by_the_defects": 0.47, "by_their_mass_alone": 0.16, "by_their_bonds_alone": 0.34, "in_the_pure_crystal": 7.0}, "4 THz": {"by_the_defects": 1.9, "by_their_mass_alone": 0.51, "by_their_bonds_alone": 1.5, "in_the_pure_crystal": 13}, "6 THz": {"by_the_defects": 14, "by_their_mass_alone": 2.7, "by_their_bonds_alone": 13, "in_the_pure_crystal": 32}, "8 THz": {"by_the_defects": 68, "by_their_mass_alone": 15, "by_their_bonds_alone": 64, "in_the_pure_crystal": 63}, "12 THz": {"by_the_defects": 130, "by_their_mass_alone": 57, "by_their_bonds_alone": 78, "in_the_pure_crystal": 150}}}, "lowest_resonance": {"frequency_THz": 9.6}, "the_guest's_neighbours": [{"to": "1 N", "distance_Å": 1.57, "stretching_constant_eV_per_Å2": 2.0}, {"to": "3 N", "distance_Å": 1.59, "stretching_constant_eV_per_Å2": 0.4}], "Al's_neighbours_in_the_pure_crystal": [{"to": "3 N", "distance_Å": 1.89, "stretching_constant_eV_per_Å2": 9.0}, {"to": "1 N", "distance_Å": 1.9, "stretching_constant_eV_per_Å2": 8.2}], "principal_stiffnesses_against_moving_that_atom_alone_eV_per_Å2": {"C": [21.5, 21.5, 23.4], "Al in the pure crystal": [20.8, 23.0, 23.0]}}, "HSE06": {"mean_conductivity_at_300_K_without_free_carriers_W_per_m_K": {"pure": 334, "1e17 per cm³": 334, "1e18 per cm³": 332, "1e19 per cm³": 317, "1e20 per cm³": 235, "1e21 per cm³": 114}, "defects_per_cm3_that_lower_it_by": {"a tenth": 2.1e+19, "half": 3.4e+20}, "with_1e20_defects_per_cm3": {"fall_at_300_K_percent": 30, "added_thermal_resistivity_at_300_K_m_K_per_kW": 1.3, "conductivity_at_300_K_with_part_of_the_scattering_W_per_m_K": {"the change of mass alone": 291, "the change of the bonds alone": 241}, "other_conductivities_W_per_m_K": {"across c, at 300 K": {"pure": 342, "with_defects": 240}, "along c, at 300 K": {"pure": 320, "with_defects": 223}, "at 200 K": {"pure": 712, "with_defects": 411}, "at 400 K": {"pure": 216, "with_defects": 166}, "at 600 K": {"pure": 127, "with_defects": 107}, "with boundaries that limit free paths to 20 nm, at 300 K": {"pure": 36.8, "with_defects": 30.4}, "with boundaries that limit free paths to 100 nm, at 300 K": {"pure": 102, "with_defects": 71.7}, "with boundaries that limit free paths to 1000 nm, at 300 K": {"pure": 224, "with_defects": 146}}, "below_which_half_of_the_heat_is_carried_by_relaxation_times_at_300_K": {"frequency_THz": {"pure": 5.3}, "free_path_nm": {"pure": 280}}, "mean_scattering_rates_of_phonons_at_300_K_per_ns": {"2 THz": {"by_the_defects": 0.082, "by_their_mass_alone": 0.034, "by_their_bonds_alone": 0.051, "in_the_pure_crystal": 3.3}, "3 THz": {"by_the_defects": 0.53, "by_their_mass_alone": 0.17, "by_their_bonds_alone": 0.38, "in_the_pure_crystal": 7.1}, "4 THz": {"by_the_defects": 2.2, "by_their_mass_alone": 0.52, "by_their_bonds_alone": 1.7, "in_the_pure_crystal": 14}, "6 THz": {"by_the_defects": 16, "by_their_mass_alone": 2.7, "by_their_bonds_alone": 14, "in_the_pure_crystal": 32}, "8 THz": {"by_the_defects": 72, "by_their_mass_alone": 16, "by_their_bonds_alone": 67, "in_the_pure_crystal": 65}, "12 THz": {"by_the_defects": 130, "by_their_mass_alone": 57, "by_their_bonds_alone": 80, "in_the_pure_crystal": 150}}}, "lowest_resonance": {"frequency_THz": 9.7}, "the_guest's_neighbours": [{"to": "1 N"}, {"to": "3 N"}], "Al's_neighbours_in_the_pure_crystal": [{"to": "3 N", "distance_Å": 1.89, "stretching_constant_eV_per_Å2": 8.8}, {"to": "1 N", "distance_Å": 1.9, "stretching_constant_eV_per_Å2": 7.9}], "principal_stiffnesses_against_moving_that_atom_alone_eV_per_Å2": {"C": [24.6, 24.6, 26.4], "Al in the pure crystal": [20.6, 22.8, 22.8]}}, "PBEsol": {"mean_conductivity_at_300_K_without_free_carriers_W_per_m_K": {"pure": 308, "1e17 per cm³": 308, "1e18 per cm³": 306, "1e19 per cm³": 291, "1e20 per cm³": 213, "1e21 per cm³": 100}, "defects_per_cm3_that_lower_it_by": {"a tenth": 1.9e+19, "half": 3.1e+20}, "with_1e20_defects_per_cm3": {"fall_at_300_K_percent": 31, "added_thermal_resistivity_at_300_K_m_K_per_kW": 1.5, "conductivity_at_300_K_with_part_of_the_scattering_W_per_m_K": {"the change of mass alone": 268, "the change of the bonds alone": 218}, "other_conductivities_W_per_m_K": {"across c, at 300 K": {"pure": 314, "with_defects": 217}, "along c, at 300 K": {"pure": 297, "with_defects": 203}, "at 200 K": {"pure": 644, "with_defects": 361}, "at 400 K": {"pure": 201, "with_defects": 152}, "at 600 K": {"pure": 118, "with_defects": 98.7}, "with boundaries that limit free paths to 20 nm, at 300 K": {"pure": 35.5, "with_defects": 29.4}, "with boundaries that limit free paths to 100 nm, at 300 K": {"pure": 97.6, "with_defects": 68.3}, "with boundaries that limit free paths to 1000 nm, at 300 K": {"pure": 211, "with_defects": 136}}, "below_which_half_of_the_heat_is_carried_by_relaxation_times_at_300_K": {"frequency_THz": {"pure": 5.2}, "free_path_nm": {"pure": 260}}, "mean_scattering_rates_of_phonons_at_300_K_per_ns": {"2 THz": {"by_the_defects": 0.1, "by_their_mass_alone": 0.039, "by_their_bonds_alone": 0.069, "in_the_pure_crystal": 3.7}, "3 THz": {"by_the_defects": 0.69, "by_their_mass_alone": 0.19, "by_their_bonds_alone": 0.53, "in_the_pure_crystal": 7.8}, "4 THz": {"by_the_defects": 2.8, "by_their_mass_alone": 0.6, "by_their_bonds_alone": 2.4, "in_the_pure_crystal": 15}, "6 THz": {"by_the_defects": 22, "by_their_mass_alone": 3.3, "by_their_bonds_alone": 20, "in_the_pure_crystal": 36}, "8 THz": {"by_the_defects": 78, "by_their_mass_alone": 19, "by_their_bonds_alone": 73, "in_the_pure_crystal": 70}, "12 THz": {"by_the_defects": 130, "by_their_mass_alone": 62, "by_their_bonds_alone": 73, "in_the_pure_crystal": 180}}}, "lowest_resonance": {"frequency_THz": 9.4}, "the_guest's_neighbours": [{"to": "1 N"}, {"to": "3 N", "stretching_constant_eV_per_Å2": 0.7}], "Al's_neighbours_in_the_pure_crystal": [{"to": "3 N", "distance_Å": 1.89, "stretching_constant_eV_per_Å2": 8.8}, {"to": "1 N", "distance_Å": 1.9, "stretching_constant_eV_per_Å2": 7.9}], "principal_stiffnesses_against_moving_that_atom_alone_eV_per_Å2": {"C": [22.0, 22.0, 23.8], "Al in the pure crystal": [19.6, 21.8, 21.8]}}}, "structure": {"host": {"cell_in_Å": {"r²SCAN": {"a": 3.105, "c": 4.976}, "HSE06": {"a": 3.104, "c": 4.975}, "PBEsol": {"a": 3.113, "c": 4.982}}, "sites_in_r²SCAN": [["Al", "2b", 0.3333, 0.6667, 0.0017], ["N", "2b", 0.3333, 0.6667, 0.3833]], "starting_structure": "a measured one from the Crystallography Open Database"}, "the_guest's_place_in_r²SCAN_as_fractions_of_the_cell": [0.333, 0.667, 0.007], "nearby_atoms_in_r²SCAN_in_Å_from_the_guest_with_x_along_a_and_y_in_the_plane_of_a_and_b": [["C", 0.0, 0.0, 0.0], ["N", 0.0, 0.0, 1.57], ["N", 1.3, -0.75, -0.52], ["N", 0.0, 1.5, -0.52], ["N", -1.3, -0.75, -0.52], ["Al", 1.55, -0.9, 2.4], ["Al", 0.0, 1.79, 2.4], ["Al", -1.55, -0.9, 2.4], ["Al", 1.5, -0.87, -2.5], ["Al", 0.0, 1.73, -2.5], ["Al", -1.5, -0.87, -2.5], ["Al", -1.56, 2.63, -0.01], ["Al", 1.5, -2.67, -0.01], ["Al", 3.06, 0.03, -0.01], ["Al", 1.56, 2.63, -0.01], ["Al", -3.06, 0.04, -0.01], ["Al", -1.5, -2.67, -0.01], ["N", 0.0, 0.0, -3.15]]}, "notes": {"on all the methods": ["These values are for this defect alone, spread at random, with no clusters or precipitates. The higher concentrations may be far more than the crystal can dissolve.", "A charged defect comes with free carriers or with other defects that balance its charge, and their own scattering is left out, as is any heat that carriers conduct. For a shallow dopant, the free carriers can scatter more than the dopant does.", "The charge's pull on the ions is included only within the supercell. In 16 tests in r²SCAN, carrying it on to 11 Å by Coulomb's law typically raised the added resistivity by about 10% (from −4 to +21%), so it's probably a little low here, unless other charges screen that pull. The rates at the lowest frequencies typically rose by half, and at most nearly threefold, while some others fell. In 56 more tests it moved the lowest resonance by over 10% in about a tenth, and at most by a factor of two.", "Spin–orbit coupling is left out.", "In r²SCAN, the added resistivity at 1e20 per cm³ changes by 1.5% without the finest mesh of wavevectors, by relaxation times, and by 6.9% if the second neighbours' own force constants come from the strain alone.", "The pure crystal's own force constants and scattering rates were calculated once beforehand, in 203 core-hours, which the runs below leave out.", "VASP prints its BRMIX warning once in a charged cell's first, rough run, since that starts from neutral atoms' density. That one is harmless."]}, "run_times": ["r²SCAN relaxation in VASP, 2 runs (72 to 192 atoms): 593 to 616 s each on 32 vCPUs (AMD EPYC).", "r²SCAN relaxation in VASP (72 atoms): 61 s on 16 vCPUs (AMD EPYC).", "r²SCAN force constants in VASP (72 atoms): 1,478 s on 16 vCPUs (AMD EPYC).", "the change in the force constants, and the supercell's stability, 4 runs: 2 to 3 s each on 4 vCPUs (AMD EPYC, Intel Xeon).", "r²SCAN force constants in VASP, 2 runs (192 atoms): 1,163 to 4,148 s each on 32 vCPUs (AMD EPYC).", "the T-matrix, and the Boltzmann equation in phono3py, 3 runs: 183 to 386 s each on 16 vCPUs (Intel Xeon).", "the scattering's phase shifts, for any resonances, 3 runs: 57 to 79 s each on 16 vCPUs (AMD EPYC, Intel Xeon).", "HSE06 relaxation in VASP (72 atoms): 479 s on 16 vCPUs (AMD EPYC).", "HSE06 force constants in VASP (72 atoms): 990 s on 16 vCPUs (Intel Xeon).", "PBEsol relaxation in VASP (72 atoms): 104 s on 16 vCPUs (Intel Xeon).", "PBEsol force constants in VASP (72 atoms): 413 s on 16 vCPUs (AMD EPYC)."]}